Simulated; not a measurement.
{"formula": "Fe2NiB", "space_group": "I-4", "property": "plasma frequency and Fermi velocity", "method": {"name": "r²SCAN", "program": "The DFT code and BoltzTraP2 26.3.1", "known_error": "In our tests on 28 metals, its plasma frequencies missed the measured ones by 13% in the median and were mostly too high, most of all in the magnets Fe and FeSn, at 1.7 and 2.6 times the measured."}, "notes": ["BoltzTraP2 interpolated the bands from 527 irreducible k-points. The sums over the Fermi surface are at 300 K, without spin–orbit coupling. The plasma frequency is Drude's, unscreened. All electrons are taken to have one mean free path λ, which isn't calculated. Correlations that make electrons heavier are left out.", "These are the figures of the magnetic order that is given, and can change much with that order.", "The remaining notes are on the crystal's structure and ground state.", "r²SCAN puts the magnetic metals Cr, Fe and Co too low in energy beside many of their compounds, so one that has been made can seem unstable, most of all where that element is among its competing phases.", "r²SCAN can give a metal moments that are too large, or that the real one lacks, and can choose the wrong order."], "values": {"plasma_frequency_eV": 3.18, "rms_fermi_velocity_1e5_m_per_s": 2.48, "resistivity_times_mean_free_path_1e-16_ohm_m2": 16.5, "lowest_plasma_frequency_eV": 2.99, "highest_plasma_frequency_eV": 3.54, "resistivity_times_mean_free_path_along_best_axis_1e-16_ohm_m2": 14.0, "resistivity_times_mean_free_path_along_worst_axis_1e-16_ohm_m2": 18.1, "spin_polarisation_of_current_percent": 73}, "structure": {"cell": {"a": 8.542, "c": 4.234}, "sites": [["Fe", "8g", 0.0393, 0.1345, 0.2333], ["Fe", "8g", 0.0796, 0.6157, -0.0033], ["Ni", "8g", 0.1687, 0.7198, 0.4965], ["B", "8g", 0.0524, 0.2065, 0.7363]], "relaxed_in": "r²SCAN", "starting_structure": "a calculated one from the Materials Project"}, "ground_state": {"method": "r²SCAN", "program": "dft", "energy_above_hull_meV_per_atom": 61, "magnetic_order": "ferromagnetic"}, "notes_on_the_results": {"notes": ["The plasma frequency is 2.99 eV in the ab plane and 3.54 along c, with a root mean square of 3.18.", "The resistivity times λ is 18.1 × 10⁻¹⁶ Ω m² in the ab plane and 14.0 along c, with a harmonic mean of 16.5.", "The mean plasma frequency is 2.96 eV for the majority spin and 1.18 eV for the minority spin, which add in squares. In these sums the two spins have 0.14 and 0.47 states per eV and atom, with root-mean-square velocities of 4.79 and 1.05 × 10⁵ m/s. With one relaxation time, the current's spin polarisation is 73%, in favour of the majority spin."]}, "run_times": {"this_property": ["r²SCAN single point with band energies, 8 runs (16 atoms, 648 k-points, spin-polarised): from 44 s (bands at 96 k-points) to 72 s (bands at 263 k-points) on 16 vCPUs (AMD EPYC), summing to 7.8 min.", "BoltzTraP2, band interpolation and Boltzmann transport, 3 runs (16 atoms, 17 bands): from 8 s (96 irreducible k-points) to 9 s (527 irreducible k-points) on 4 vCPUs (Intel Xeon), summing to 26 s.", "Together these used 2.1 vCPU-hours."]}}